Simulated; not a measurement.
{"formula": "Bi2PtIrO8", "space_group": "P2/m", "property": "orbital make-up of the electronic states", "method": {"name": "r²SCAN, with Löwdin's projections of the states", "program": "our DFT code", "known_error": "In our tests on 61 crystals, our DFT code and VASP agreed within 0.05 eV on a centre and 1 point on a share nine times in ten, but another choice of orbitals often changes a share by 10 to 60% of itself, and typically moves a centre by 0.1 eV, or by 0.3 for an early metal's d and 0.7 for a metal's p."}, "notes": ["Our DFT code projects the states on free atoms' orbitals, made orthogonal by Löwdin's method, and our own script averages over energy, so counts and shares are approximate.", "A shell's centre is the mean energy of the middle 80% of its filled states, over all its element's atoms, and its marks are the means around their 10% and 90% points. Its count includes its share of the bonds, so a formally empty shell has one too.", "What a shell has below the lowest energy that is counted, as in the 2s bands of N, O and F, is left out, so its count can be short.", "Energies are from the Fermi level, and states are counted down to −12 eV, or −17 for Bi 6s. A shell may have gaps between its marks, so its centre is a mean and needn't be a level. Weight in a distant band can pull a mark far out, and the centre too.", "Densities of states are of both spins, and are converged to about 5%, except beside narrow peaks and in dips. Those at the Fermi level are averaged over about 0.1 eV, so beside a steep edge they take in its tail.", "The rest of the states lies in shells that aren't named, such as most elements' outer s, or in no orbital, as between the atoms. Most metals' empty p shells aren't projected on, so their neighbours' counts and shares take in part of that weight.", "These states are calculated without spin–orbit coupling, which would split Bi 6p, Ir 5d and Pt 5d.", "The remaining notes are on the crystal's structure and ground state.", "Without a U, r²SCAN can turn an insulating oxide or halide with moments into a metal.", "The magnetic orders were compared without spin–orbit coupling, which is strong on Ir, and can change which is lowest.", "r²SCAN can give a metal moments that are too large, or that the real one lacks, and can choose the wrong order."], "values": {"filled_shells": {"Bi 6s": {"electrons_per_atom": 1.6, "centre_eV": -8.75, "lower_mark_eV": -10.9, "upper_mark_eV": -0.9}, "Bi 6p": {"electrons_per_atom": 1.2, "centre_eV": -5.09, "lower_mark_eV": -7.5, "upper_mark_eV": -2.0}, "Pt 5d": {"electrons_per_atom": 7.6, "centre_eV": -4.01, "lower_mark_eV": -7.0, "upper_mark_eV": -0.9}, "Ir 5d": {"electrons_per_atom": 6.4, "centre_eV": -4.19, "lower_mark_eV": -7.2, "upper_mark_eV": -0.8}, "O 2p": {"electrons_per_atom": 4.9, "centre_eV": -3.97, "lower_mark_eV": -7.2, "upper_mark_eV": -1.2}}, "states_at_the_fermi_level_per_eV_per_atom": 0.17, "mean_states_per_eV_per_atom_in_ranges_from_the_fermi_level": {"−1.5 to 0 eV": 0.5, "−0.3 to 0 eV": 0.22, "0 to 0.3 eV": 0.19, "0 to 1.5 eV": 0.2}, "shares_at_the_fermi_level_percent": {"O 2p": 55, "Ir 5d": 15, "Bi 6s": 14, "Pt 5d": 8, "Bi 6p": 3, "the rest": 5}, "states_at_the_fermi_level_per_eV_per_atom_of_its_element": {"Bi 6s": 0.14, "Bi 6p": 0.031, "Pt 5d": 0.16, "Ir 5d": 0.3, "O 2p": 0.14}}, "structure": {"cell": {"a": 4.864, "b": 6.625, "c": 4.934, "beta": 90.96}, "sites": [["Bi", "2i", 0, 0.2484, 0], ["Pt", "1g", 0.5, 0, 0.5], ["Ir", "1h", 0.5, 0.5, 0.5], ["O", "2m", 0.226, 0, 0.1956], ["O", "2n", 0.2472, 0.5, 0.2047], ["O", "4o", 0.3125, 0.2533, 0.6527]], "relaxed_in": "r²SCAN", "starting_structure": "a calculated one from the Alexandria database"}, "ground_state": {"method": "r²SCAN", "program": "our DFT code", "energy_above_hull_meV_per_atom": 124, "magnetic_order": "antiferromagnetic"}, "notes_on_the_results": {"notes": ["Within 1.5 eV of the Fermi level the density of states, per eV and atom and averaged over about 0.1 eV, is highest (0.93) at −0.95 eV. It stays above half of that from −1.23 to −0.48 eV. Within 1.5 eV of the Fermi level it is lowest (0.093) at +1.15 eV."]}, "run_times": {"this_property": ["Our DFT code, r²SCAN single point with density of states (24 atoms, 6×6×6 k-mesh, 11×11×11 k-mesh for the density of states, spin-polarised): 3.4 min on 16 vCPUs (Intel Xeon)."]}}